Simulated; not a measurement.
{"formula": "KGdTe2", "space_group": "R-3m", "property": "lattice thermal conductivity", "of": {"temperature_K": 600}, "method": {"name": "the phonons' Boltzmann equation with three-phonon, four-phonon and isotope scattering but none by spins, and wave-like tunnelling between branches, on forces from r²SCAN+rVV10", "program": "The DFT code, phono3py 4.13 and FourPhonon 1.3, with our own scripts for the force constants", "known_error": "In our tests near 300 K, some in PBEsol, crystals that were too anharmonic for this method or had imaginary modes came out at 0.3 to 4 times the measured value."}, "notes": ["Wavevectors q are in the reciprocal axes of the conventional cell.", "The values leave out spin–orbit coupling.", "The remaining notes are on the crystal's structure and ground state.", "The gap in r²SCAN+rVV10 is typically 20 to 30% too narrow, by our tests.", "With spin–orbit coupling a gap in r²SCAN+rVV10 is usually too narrow, so it needn't be nearer the real one than the gap without.", "r²SCAN+rVV10 can choose the wrong magnetic order, or give one to a crystal that really has none."], "caution": "Some of these results are doubtful; see the notes after them.", "structure": {"cell": {"a": 4.501, "c": 24.287}, "sites": [["K", "3a", 0, 0, 0], ["Gd", "3b", 0, 0, 0.5], ["Te", "6c", 0, 0, 0.2378]], "relaxed_in": "r²SCAN+rVV10", "starting_structure": "a measured one from the Crystallography Open Database"}, "values": {"conductivity_W_per_m_K": null}, "ground_state": {"method": "r²SCAN+rVV10", "program": "dft", "energy_above_hull_meV_per_atom": 0, "magnetic_order": "antiferromagnetic"}, "notes_on_the_results": {"notes": ["The conductivity isn't settled, since in displacements as large as thermal motion's at 600 K the cubic forces are 30.8% of the harmonic ones, and we trust force constants of the lattice at rest only up to 30%. Its phonons' widths are on average 3.4% of their frequencies. The fitted force constants give no imaginary phonon.", "The solution itself came to 1.49 W/(m K), as a mean over directions. That and the figures below may be far off, and count as no values. In our tests, crystals that were too anharmonic mostly came out at 0.4 to 0.9 times their measured conductivities, but CuI at 4 times. The force constants were fitted to the forces in 78 randomly displaced supercells, with Born charges found by perturbation theory with PBEsol, on the crystal as relaxed in that.", "By direction, the solution came to 1.76 W/(m K) in the plane of a and b, and 0.96 along c.", "The forces are those of the antiferromagnetic state that was calculated, at 0 K. Its spins then have less symmetry than the crystal, so the fit averages the force constants over their domains, and misses the harmonic forces by 1.0%. Heat that the spins carry is left out, and so is their scattering of phonons. That scattering would lower the lattice's part, above all where the spins are disordered. In our test at 300 K, MnF₂, MnO and MnTe, and NiO and Fe₂O₃ with a U, came out at 0.7 to 1.4 times their measured conductivities, but Cr₂O₃ at 3.4 times.", "The heat capacity is 1.16 MJ/(m³ K). In displacements as large as classical thermal motion's, the cubic forces are 31% of the harmonic ones. The strongest bonds set that figure, which says little of a loosely held atom. Over all the modes, most of which carry little heat, the phonons' widths are on average 3.4% of their frequencies, and would be 2.0% without four-phonon scattering. Four-phonon collisions make 20% of the scattering of those that carry the heat.", "Half of the heat is carried by phonons below 50 cm⁻¹, and nine tenths below 103, in a spectrum that reaches 167. Half is carried by free paths of over 9.7 nm, in modes that hold 6.0% of the heat capacity. Half is carried by phonons that are faster than 1.4 km/s, and half by those that live longer than 6.5 ps. These medians follow whichever modes still carry the heat, so more scattering can raise them.", "By frequency, in steps of 20 cm⁻¹ from zero, the shares of the heat are 13, 22, 30, 13, 10 and 8%, with 4% above 120. By branch, counted from the lowest at each wavevector, the first 6 carry 24, 25, 28, 4, 5 and 4%, and the other 6 together 9%.", "These are the 8 modes with the largest shares of the heat on this mesh of 3,969 wavevectors, each with its number of equivalent wavevectors, its frequency, speed and lifetime, and their joint share: branch 1 at q = (0, 1/21, 1/3), ×6, 11 cm⁻¹, 1.9 km/s, 82 ps, 1.5%; branch 3 at q = (1/21, 0, 0), ×6, 14 cm⁻¹, 3.5 km/s, 21 ps, 1.4%; branch 2 at q = (1/21, 0, 1/3), ×6, 11 cm⁻¹, 1.9 km/s, 63 ps, 1.2%; branch 2 at q = (1/21, 0, 0), ×6, 8 cm⁻¹, 2.2 km/s, 39 ps, 1.0%; branch 3 at q = (0, 0, 1/3), ×2, 14 cm⁻¹, 2.9 km/s, 47 ps, 0.9%; branch 3 at q = (1/21, 1/21, 0), ×6, 24 cm⁻¹, 3.3 km/s, 13 ps, 0.6%; branch 2 at q = (2/21, 0, 1/3), ×6, 15 cm⁻¹, 1.6 km/s, 58 ps, 0.6%; branch 1 at q = (1/21, 0, 1/3), ×6, 10 cm⁻¹, 1.5 km/s, 48 ps, 0.6%. The modes nearest Γ also stand for the longer waves that the mesh misses, so their shares, and those of the lowest frequencies, depend on the mesh. The four-phonon rates are sampled at random, so the lifetime and share of a mode that is scattered mostly that way can be far off.", "It would be 33% higher without four-phonon scattering, 1% higher with one isotope of each element, and 1% lower by relaxation times, which treat every collision as resisting the flow. Tunnelling between modes gives 8% of it, or 0.11 W/(m K), which is left out of the shares of the heat above. Our own correction for the longest sound waves, which phono3py's mesh samples poorly, gives 3% of the conductivity. In grains of 100 nm, whose walls scatter every phonon, it is 1.31 W/(m K), or 88% as much. That includes 0.11 W/(m K) of tunnelling, which was calculated again with the walls' scattering added to the modes' widths. Of the heat in those grains, tunnelling aside, half is carried below 52 cm⁻¹ and nine tenths below 106, and the lowest three branches carry 74%. With tunnelling, the conductivity within such a grain is 1.56 W/(m K) along a, 1.56 along b and 0.82 along c. Tunnelling isn't calculated again for the mean values without four-phonon scattering and with one isotope of each element, but is held at 0.11 W/(m K).", "By the fitted force constants, the lowest optical mode at Γ is 92 cm⁻¹, moving the atoms mostly perpendicular to c, with 52% of its kinetic energy on K and 43% on Gd; and the lowest mode of the waves that double the cell, at q = (0, 0, 3/2), is 30 cm⁻¹, moving the atoms mostly perpendicular to c, with 55% of its kinetic energy on Te and 45% on Gd. Under 40 cm⁻¹ the fit can be off by tens of cm⁻¹, and can hide a weak instability. A mode can be low because its atoms are heavy, so these shares needn't show which atom is held most loosely.", "A separate calculation of its harmonic spectrum, by frozen waves, found no imaginary mode at its own wavevectors."]}, "run_times": {"this_property": ["Drawing of randomly displaced supercells: 1 s on 4 vCPUs (AMD EPYC).", "r²SCAN+rVV10 single point, 82 runs (spin-polarised): from 11 s (32 atoms, 4 k-points) to 42 s (40 atoms, 8 k-points) on 16 vCPUs (AMD EPYC), summing to 33 min.", "PBEsol single point, 3 runs (8 atoms, spin-polarised): from 7 s (32 k-points) to 23 s (192 k-points) on 4 vCPUs (AMD EPYC), summing to 44 s.", "PBEsol relaxation (8 atoms, 72 k-points, spin-polarised, 5 steps): 12 s on 16 vCPUs (AMD EPYC).", "PBEsol single point with band energies, 2 runs (8 atoms, 140 k-points, spin-polarised): 11 s (bands at 42 k-points) and 12 s (bands at 138 k-points) on 16 vCPUs (AMD EPYC).", "PBEsol DFPT permittivity and Born charges with their ground state (8 atoms, 80 k-points, further k-points of its own for the field's response, spin-polarised): 41 s on 16 vCPUs (AMD EPYC).", "phono3py and FourPhonon, phonon Boltzmann transport with three-phonon scattering and randomly sampled four-phonon processes, after a fit of force constants to given forces (4 atoms, 3,969 three-phonon q-points): 2.8 min on 16 vCPUs (Intel Xeon).", "Together these used 9.9 vCPU-hours."]}}